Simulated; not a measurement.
{"formula": "TiCl4", "space_group": "P2_1/c", "property": "relaxed structure and ground state", "method": {"name": "SCAN", "program": "VASP 6.6.1", "in_general": "The crystal is relaxed with density functional theory in VASP, a plane-wave PAW code, using SCAN, a meta-GGA functional, with spin. DFT starts from a learned potential's guess (PET-MAD or PET-OMat) where that lies near the starting structure, and from the starting structure too where the guess goes far. A few collinear magnetic orders are tried wherever a moment survives, and the relaxation keeps the starting symmetry unless such an order lowers it. All this is at 0 K, for perfectly ordered crystals, without zero-point energy, spin–orbit coupling, a Hubbard U or long-range dispersion forces. VASP gives the energies, forces and stresses, and our own optimiser moves the atoms and the cell, with the stress corrected for the finite cutoff."}, "values": {"volume_Å3_per_atom": 31.0, "density_g_per_cm3": 2.03, "formation_energy_eV_per_atom": -1.852, "band_gap_eV": 3.73, "least_direct_gap_eV": 3.75, "magnetic_order": "none"}, "structure": {"cell": {"a": 9.807, "b": 6.545, "c": 9.873, "beta": 101.96}, "sites": [["Ti", "4e", 0.2494, 0.0815, 0.3669], ["Cl", "4e", 0.0712, 0.0737, 0.1948], ["Cl", "4e", 0.195, 0.5741, 0.0425], ["Cl", "4e", 0.3061, 0.1045, 0.9233], ["Cl", "4e", 0.4232, 0.5734, 0.8058]], "relaxed_in": "SCAN", "starting_structure": "a measured one from the Crystallography Open Database", "before_relaxation": {"space_group": "P2_1/c", "cell": {"a": 9.67, "b": 6.474, "c": 9.682, "beta": 102.17}, "sites": [["Ti", "4e", 0.2491, 0.0767, 0.3667], ["Cl", "4e", 0.0686, 0.0749, 0.1911], ["Cl", "4e", 0.1932, 0.5797, 0.0447], ["Cl", "4e", 0.3102, 0.1077, 0.9235], ["Cl", "4e", 0.4228, 0.5833, 0.8043]]}}, "measured": ["Measured at 150 K: a = 9.670 Å, b = 6.474 Å, c = 9.682 Å and β = 102.17° (Dawson et al., Acta Crystallographica E, 2002; COD 2201249). The relaxed volume is 4.6% larger. In the measured cell, the relaxed fractional coordinates put every atom within 0.07 Å of its measured place."], "notes_on_the_results": {"notes": ["Relaxed TiCl₄: space group P2_1/c, 20 atoms in the primitive cell, 31.00 Å³ per atom, 2.03 g/cm³", "Neighbours: Ti has 4 Cl at 2.17 Å [TiCl₄ tetrahedron]. Cl1 has 1 Ti at 2.17 Å. Cl2 has 1 Ti at 2.17 Å. Cl3 has 1 Ti at 2.17 Å. Cl4 has 1 Ti at 2.17 Å.", "The strongest bonds, judged by their lengths, form separate TiCl₄ groups, and the shortest contact between those is Cl–Cl at 3.80 Å.", "Formation energy: −1.852 eV per atom, from ω-Ti (space group P6/mmm, ferrimagnetic in SCAN, unlike the real metal; SCAN puts this form 27 meV per atom lower than hcp Ti) and Cl₂ molecules.", "Magnetism: no moments survive from a start with parallel spins.", "Band gap (SCAN): 3.73 eV, indirect, from the zone-boundary point k = (0.5, 0, 0) to the zone-boundary point k = (0, 0.5, 0.5). The least direct gap is 3.75 eV, at a point near k = (0, 0.43, 0). Here k is in the reciprocal axes of the conventional cell."]}, "run_times": {"this_calculation": ["VASP, SCAN single point (20 atoms, 12 k-points, spin-polarised, light settings): 7.6 min on 4 vCPUs (Intel Xeon).", "The learned potential PET-OMat, finite-difference Hessian to precondition DFT's relaxation, 2 runs (20 atoms): 10 to 12 s each on 4 vCPUs (AMD EPYC).", "VASP, SCAN relaxation, 2 runs (20 atoms): 23 min (32 k-points, 9 steps) and 41 min (12 k-points, 26 steps) on 16 vCPUs.", "VASP, SCAN single point with band energies (20 atoms, 18 k-points, bands at 164 k-points): 28 min on 16 vCPUs (AMD EPYC).", "Together these used 25 vCPU-hours."]}}